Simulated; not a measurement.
{"formula": "KNaSn2I6", "space_group": "R3", "property": "electric field gradients and quadrupole couplings", "method": {"name": "r²SCAN+rVV10", "program": "dft", "known_error": "In our tests on 74 crystals, 83 quadrupole couplings of various elements lay typically 10% from the measured ones, and within 25% four times in five, though small ones can be far off."}, "notes": ["The gradients are for atoms at rest. Vzz is the tensor's principal value of largest size. A coupling is the size of eQVzz/h, for the isotope's tabulated quadrupole moment Q (Stone, IAEA, INDC(NDS)-0833, 2021). A site's number counts its element's sites in the structure's order.", "Spin–orbit coupling is left out, which can move the gradients at and beside Sn and I. In our tests it moved some heavy elements' by next to nothing, and Bi's in Bi₂Se₃ by over half.", "The remaining notes are on the crystal's structure and ground state.", "The gap of a halide in r²SCAN+rVV10 is typically 25 to 35% too narrow, by our tests.", "With spin–orbit coupling a gap in r²SCAN+rVV10 is usually too narrow, so it needn't be nearer the real one than the gap without."], "structure": {"cell": {"a": 8.119, "c": 21.912}, "sites": [["K", "3a", 0, 0, 0], ["Na", "3a", 0, 0, 0.4917], ["Sn", "3a", 0, 0, 0.2991], ["Sn", "3a", 0, 0, 0.8048], ["I", "9b", 0.0016, 0.3505, 0.5586], ["I", "9b", 0.0094, 0.6199, 0.0617]], "relaxed_in": "r²SCAN+rVV10", "starting_structure": "a calculated one from the Alexandria database"}, "values": {"sites": {"K": {"Vzz_1e21_V_per_m2": 0.49, "asymmetry": 0.0, "isotope": "39K", "quadrupole_coupling_size_MHz": 0.72, "highest_NQR_line_MHz": 0.36}, "Na": {"Vzz_1e21_V_per_m2": 0.082, "asymmetry": 0.0, "isotope": "23Na", "quadrupole_coupling_size_MHz": 0.206, "highest_NQR_line_MHz": 0.103}, "Sn1": {"Vzz_1e21_V_per_m2": 0.35, "asymmetry": 0.0}, "Sn2": {"Vzz_1e21_V_per_m2": 0.109, "asymmetry": 0.0}, "I1": {"Vzz_1e21_V_per_m2": 29.6, "asymmetry": 0.5, "Vzz_axis": "at 15° to its shortest bond (to Sn)", "isotope": "127I", "quadrupole_coupling_size_MHz": 493, "highest_NQR_line_MHz": 141}, "I2": {"Vzz_1e21_V_per_m2": 34.3, "asymmetry": 0.14, "Vzz_axis": "at 13° to its shortest bond (to Sn)", "isotope": "127I", "quadrupole_coupling_size_MHz": 570, "highest_NQR_line_MHz": 170}}}, "ground_state": {"method": "r²SCAN+rVV10", "program": "dft", "energy_above_hull_meV_per_atom": 37, "magnetic_order": "none"}, "notes_on_the_results": {"notes": ["By Löwdin's projections, I1's p orbital along the axis of Vzz holds 1.62 electrons, and the two across it 1.89 each on average; I2's p orbital along the axis of Vzz holds 1.61 electrons, and the two across it 1.90 each on average. These counts move charge from anions to cations, so they compare only between sites with like neighbours, and to about 0.03 electron. In our tests such counts followed large changes of a gradient, but not always those of about 10%."]}, "run_times": {"this_property": ["r²SCAN+rVV10 single point with electric field gradients (10 atoms, 100 k-points): 43 s on 4 vCPUs (Intel Xeon).", "r²SCAN+rVV10 single point (10 atoms, 100 k-points): 55 s on 4 vCPUs (Intel Xeon).", "Together these used 6.5 vCPU-minutes."]}}